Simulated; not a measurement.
{"step": "Al(CH3)3I* + MoI3* → Al(CH3)2I* + Mo(CH3)I3*", "face": "Mo(110)", "about": "Part of a network of reactions for the thermal atomic layer deposition of Mo on itself. The slab was cut from the crystal at rev-vdW-DF2's lattice (a = 3.149 Å), and is 6.7 Å thick, with its lowest 50% of atoms held. In rev-vdW-DF2's tests of this slab with Cl, CO and an adatom, a finer k-mesh than the energies' moved an energy of adsorption by up to 0.03 eV (1.5%), a wider cell (where the site was the same) by 0.02 eV (0.8%), and more held layers by 0.02 eV (0.9%), where the percentages are of those energies' mean size. ", "method": "Plane-wave PAW DFT in our DFT code. rev-vdW-DF2 made the structures and vibrations, from starts that learned potentials proposed, and r²SCAN+rVV10, optB88-vdW and RPBE are single points on those structures. optB88-vdW is close kin to rev-vdW-DF2, so their agreement shows little, and RPBE has no dispersion, so it binds large fragments too weakly. A star marks what is adsorbed. Each fragment is alone in its cell on a clean face, where a film that grows is crowded and rough. Energies are electronic, with no zero-point energy unless they say so. The slab is Mo64, with its lowest 32 atoms held, in a cell of 1.12 nm² by 25 Å, with a dipole correction. Its k-mesh is 2×2 shifted for structures and 3×3 for energies, which are extrapolated from a Gaussian smearing of 0.2 eV. Each energy had a search for lower electronic states. rev-vdW-DF2's also tested for a magnet, and the other methods have spin only where it found one. Wavenumbers are with the slab held still, so by the reduced mass the stretch of a bond to one of its atoms is too low, by up to about half where that atom is much the lighter. Reactants and products are each at their lowest found, and apart, from runs that aren't among those timed here. Atoms count as bonded within 1.22 times the sum of their covalent radii plus 0.1 Å, and hollows of different stacking aren't told apart.", "search": "The learned potential PET-MAD began 36 scans and 80 guesses with the bonds half made, and refined the lowest. Another learned potential climbed from 32 copies of the lowest tops. DFT tried 1 of the lowest paths, and a lower one may exist. Moves between sites and conformers are taken to be faster than the step. One calculator jumped between all these structures, which is the likely cause of any warning on its trajectory's energy.", "known_errors": ["Against 15 barriers of small molecules on Ru, Rh, Ir and NiAl, derived from measurements (three are those of functionals that match molecular beams, one of them RPBE), the mean absolute error was 0.41 eV (46% of the mean size) in rev-vdW-DF2, 0.50 (55%) in r²SCAN+rVV10, 0.35 (39%) in optB88-vdW and 0.16 (18%) in RPBE. On average rev-vdW-DF2 put the 7 from the gas 0.56 eV (77%) too low, the 5 splittings on the surface 0.29 eV (31%) too low and the 3 recombinations 0.28 eV (22%) too high. In rev-vdW-DF2, 29 differences between them of over 0.2 eV (0.87 on average) were 58% off, and 86% had the right sign. So rev-vdW-DF2 missed our pass mark (0.2 eV and 25%, with differences under 50% off and 85% right in sign). RPBE met it. Trends between faces are barely tested. No measured case had a halogen, a precursor or a large ligand, or was on Mo or a silicide.", "In all 26 whole reactions that were checked against tabulated enthalpies (of metal halides, carbonyls and RuO₄), all four methods put the way from the gaseous precursor to the film too far uphill, by a mean 1.6 to 1.9 eV a molecule (47% to 57% of the mean size). Their spread doesn't show this error, and how it's shared among the steps is unknown.", "A random 162 steps were searched again on PET-MAD alone, about three times as hard and from another seed. In rev-vdW-DF2 its top was over 0.1 eV lower (about 14% of a typical barrier) in 24, and that much higher in 11. Only 10 of the lower ones were converged saddles that lead to the products, and those were at most 0.5 eV lower.", "As a test of the program alone, VASP made r²SCAN+rVV10 single points on the same structures for 1099 steps of smaller fragments without spin. Its barriers differed from our DFT code's by a mean 0.004 eV (0.6% of their mean size), and by at most 0.03."], "outcome": "On the lowest proposed path DFT couldn't converge this step's saddle, so the barrier is only an estimate, which may be too high or too low. The top is no stationary point: DFT relaxed it with its reacting coordinates held where PET-MAD's path was highest, and with springs on any other bond within the adsorbate that was about to part. Its distances from the slab were held too, as a first relaxation slid away from that point or was otherwise unsound. ", "in_rev-vdW-DF2": {"apart": {"Al(CH3)3I*": "I to 3 Mo", "MoI3*": "Mo to 4 Mo; I to 3 Mo (×3)", "Mo(CH3)I3*": "Mo to 4 Mo; C to 2 Mo; H to 1 Mo; I to 3 Mo (×3)"}, "at_the_top": {"bonds_to_the_slab_Å": {"I14–Mo(s)": [2.79, 2.83, 2.94], "Mo15–Mo(s)": [2.52, 2.53, 2.6, 3.35], "I16–Mo(s)": [2.82, 2.88, 3.02], "I17–Mo(s)": [2.8, 2.83, 2.96], "I18–Mo(s)": [2.84, 2.91, 2.93]}, "own_bonds_Å": {"Al1–C2": 1.98, "Al1–C6": 2.12, "Al1–C10": 1.96, "Al1–I14": 3.13, "C6–Mo15": 2.56, "Mo15–I16": 2.98, "Mo15–I17": 3.27, "Mo15–I18": 2.86}, "bader_charge_e": -1.35, "bader_charges_e": {"Al1": 2.13, "C2": -0.7, "C6": -0.74, "C10": -0.72, "I14": -0.46, "Mo15": 0.36, "I16": -0.4, "I17": -0.39, "I18": -0.4}, "work_function_eV": {"clean": 4.84, "with_it": 4.0}, "d_band_centre_of_the_bonded_atoms_when_clean_eV": -0.21, "largest_move_of_a_slab_atom_Å": 0.13, "wavenumbers_cm-1": "59i 28 37 45 54 59 66 71 74 84 89 91 96 109 113 114 117 120 126 140 151 157 166 180 188 218 245 396 542 565 618 648 663 703 756 766 846 1163 1172 1277 1347 1383 1393 1396 1406 2704 2901 2913 2976 2985 2989 3009 3014 3090", "structure_Å": "Al1 0.00 0.00 3.64; C2 1.54 0.32 4.85; H3 2.51 0.14 4.36; H4 1.45 -0.40 5.68; H5 1.56 1.33 5.29; C6 -0.10 -2.10 3.35; H7 0.41 -2.15 2.36; H8 0.45 -2.55 4.19; H9 -1.18 -2.27 3.35; C10 -1.80 0.71 3.96; H11 -1.86 1.80 3.99; H12 -2.51 0.35 3.20; H13 -2.14 0.32 4.94; I14 1.10 2.63 2.36; Mo15 -0.01 -4.25 1.95; I16 -2.96 -4.32 2.40; I17 -0.69 -7.43 2.36; I18 2.81 -4.23 2.41; Mo(s) -0.45 1.83 0.13; Mo(s) 2.39 1.77 0.04; Mo(s) 1.36 4.36 0.00; Mo(s) -1.36 -3.28 0.06; Mo(s) -0.47 -5.92 0.01; Mo(s) 1.35 -3.27 0.06; Mo(s) 2.25 -5.83 0.04; Mo(s) -4.13 -3.27 0.06; Mo(s) -3.19 -5.85 -0.02; Mo(s) -2.25 -8.42 0.05; Mo(s) 0.58 -8.50 0.07; Mo(s) 4.13 -3.34 0.05"}}, "notes": ["Al(CH3)2I* has no energy, as it relaxed to Al(CH3)* + CH3* + I*."], "doubts": ["Some of these results are doubtful; see the notes after them."], "notes_on_the_results": {"doubts": ["Al(CH3)3I* has a pose 1.26 eV lower in rev-vdW-DF2 that counts as broken, though its Al–C distance is only 2.77 Å, so its energy depends on where a bond is taken to end.", "MoI3* is 0.79 eV higher in rev-vdW-DF2 in the lowest pose found with no bond past the usual limit."]}, "run_times": ["a search for a fragment's poses with the learned potential PET-MAD (78 atoms): 471 s on 16 vCPUs (AMD EPYC).", "a search for a step's saddles with the learned potential PET-MAD (82 atoms): 3,532 s on 16 vCPUs (Intel Xeon).", "rev-vdW-DF2 search for a saddle and its ends in our DFT code, with the learned potential PET-MAD choosing the steps (82 atoms): 1,064 s on 16 vCPUs (Intel Xeon).", "rev-vdW-DF2 relaxation of a slab in our DFT code (64 atoms): 29 s on 16 vCPUs (AMD EPYC).", "rev-vdW-DF2 single point on a slab in our DFT code, with a search for lower electronic states, 3 runs (64 to 82 atoms): 20 to 742 s each on 16 vCPUs (AMD EPYC, Intel Xeon).", "r²SCAN+rVV10 single point on a slab in our DFT code, with a search for lower electronic states, 2 runs (64 to 82 atoms): 164 to 166 s each on 16 vCPUs (AMD EPYC).", "optB88-vdW single point on a slab in our DFT code, with a search for lower electronic states, 2 runs (64 to 82 atoms): 41 to 61 s each on 16 vCPUs (AMD EPYC).", "RPBE single point on a slab in our DFT code, with a search for lower electronic states, 2 runs (64 to 82 atoms): 45 to 52 s each on 16 vCPUs (AMD EPYC).", "searches for saddles and their ends with a learned potential, and not DFT (82 atoms): 41 s on one shared H100.", "rev-vdW-DF2 relaxation of a held top in our DFT code, with the learned potential PET-MAD choosing the steps (82 atoms): 131 s on 16 vCPUs (Intel Xeon).", "rev-vdW-DF2 force constants of an adsorbate by finite differences in our DFT code, 3 runs (82 atoms): 582 to 1,471 s each on 16 vCPUs (AMD EPYC, Intel Xeon)."]}